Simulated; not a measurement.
{"formula": "NbMnAu2", "space_group": "P4/mmm", "property": "orbital make-up of the electronic states", "method": {"name": "r²SCAN, with Löwdin's projections of the states", "program": "our DFT code", "known_error": "In our tests on 61 crystals, our DFT code and VASP agreed within 0.05 eV on a centre and 1 point on a share nine times in ten, but another choice of orbitals often changes a share by 10 to 60% of itself, and typically moves a centre by 0.1 eV, or by 0.3 for an early metal's d and 0.7 for a metal's p."}, "notes": ["Our DFT code projects the states on free atoms' orbitals, made orthogonal by Löwdin's method, and our own script averages over energy, so counts and shares are approximate.", "A shell's centre is the mean energy of the middle 80% of its filled states, over all its element's atoms, and its marks are the means around their 10% and 90% points. Its count includes its share of the bonds, so a formally empty shell has one too.", "Energies are from the Fermi level, and states are counted down to −12 eV, or −17 for Nb 4d. A shell may have gaps between its marks, so its centre is a mean and needn't be a level. Weight in a distant band can pull a mark far out, and the centre too.", "Densities of states are of both spins, and are converged to about 5%, except beside narrow peaks and in dips. Those at the Fermi level are averaged over about 0.1 eV, so beside a steep edge they take in its tail.", "The rest of the states lies in shells that aren't named, such as most elements' outer s, or in no orbital, as between the atoms. Most metals' empty p shells aren't projected on, so their neighbours' counts and shares take in part of that weight.", "These states are calculated without spin–orbit coupling, which would split Au 5d.", "The remaining notes are on the crystal's structure and ground state.", "r²SCAN can give a metal moments that are too large, or that the real one lacks, and can choose the wrong order."], "structure": {"cell": {"a": 2.894, "c": 8.035}, "sites": [["Nb", "1a", 0, 0, 0], ["Mn", "1b", 0, 0, 0.5], ["Au", "2h", 0.5, 0.5, 0.2599]], "relaxed_in": "r²SCAN", "starting_structure": "a calculated one from the Alexandria database"}, "values": {"filled_shells": {"Nb 4d": {"electrons_per_atom": 4.4, "centre_eV": -2.17, "lower_mark_eV": -6.0, "upper_mark_eV": -0.4}, "Mn 3d": {"electrons_per_atom": 5.5, "centre_eV": -3.67, "lower_mark_eV": -5.8, "upper_mark_eV": -2.0}, "Au 5d": {"electrons_per_atom": 9.6, "centre_eV": -5.27, "lower_mark_eV": -6.6, "upper_mark_eV": -3.2}}, "states_at_the_fermi_level_per_eV_per_atom": 0.55, "mean_states_per_eV_per_atom_in_ranges_from_the_fermi_level": {"−1.5 to 0 eV": 0.64, "−0.3 to 0 eV": 0.63, "0 to 0.3 eV": 0.53, "0 to 1.5 eV": 0.73}, "shares_at_the_fermi_level_percent": {"Nb 4d": 49, "Mn 3d": 14, "Au 5d": 11, "the rest": 26}, "states_at_the_fermi_level_per_eV_per_atom_of_its_element": {"Nb 4d": 1.07, "Mn 3d": 0.32, "Au 5d": 0.12}}, "ground_state": {"method": "r²SCAN", "program": "our DFT code", "energy_above_hull_meV_per_atom": 67, "magnetic_order": "antiferromagnetic"}, "notes_on_the_results": {"notes": ["Within 1.5 eV of the Fermi level the density of states, per eV and atom and averaged over about 0.1 eV, is highest (1.03) at +1.00 eV. Within 1.5 eV of the Fermi level it is lowest (0.47) at the lower end of that range."]}, "run_times": {"this_property": ["Our DFT code, r²SCAN single point with density of states (8 atoms, 9×9×9 k-mesh, 17×17×17 k-mesh for the density of states, spin-polarised): 44 s on 16 vCPUs (Intel Xeon)."]}}